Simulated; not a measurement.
{"formula": "K3B6O10Br", "space_group": "R3m", "property": "point defect", "of": {"defect": "interstitial Br"}, "method": {"name": "HSE06 supercell at one k-point, with the atoms held where r²SCAN left them after a search in PBEsol, and corrected for its size", "program": "VASP 6.6.1, with our DFT code for the band gap and the permittivities, and pydefect 0.10.1 for the correction"}, "notes": ["Charges from +1 to −1 were calculated, in a supercell of 80 atoms whose images lie 10.1 Å apart. There, at one mean-value k-point, away from Γ, VASP relaxed twelve defect structures with PBEsol, and then, with r²SCAN, the best at each charge that the defect held. A relaxation stops, often at its first step in the second functional, once it is predicted to gain under 4 meV more in the first or 8 meV in the second, and that gain is counted. One that runs out of steps may have up to 50 meV left. The size correction (after Kumagai and Oba) uses a static permittivity of 4.9 to 5.1 by axis.", "Each charge's spin was chosen at a k-point that splits degenerate levels, and in PBEsol unless another came close there, so a higher one may be the true one. Only its likeliest places were calculated, so a lower one may have been missed. Only the nearest neighbours are listed, so longer bonds may be left out.", "The remaining notes are on the crystal's structure and ground state.", "The gap in r²SCAN is typically 20 to 30% too narrow, by our tests."], "caution": "Some of these results are doubtful; see the notes after them.", "structure": {"cell": {"a": 10.114, "c": 8.859}, "sites": [["K", "9b", 0.1527, 0.8473, 0], ["B", "9b", 0.1501, 0.8499, 0.5538], ["B", "9b", 0.2461, 0.7539, 0.3359], ["O", "3a", 0, 0, 0.6624], ["O", "9b", 0.2222, 0.7778, 0.4928], ["O", "18c", 0.1002, 0.4328, 0.2572], ["Br", "3a", 0, 0, 0.2205]], "relaxed_in": "r²SCAN", "starting_structure": "a measured one from the Crystallography Open Database"}, "values": {"host_band_gap_eV": 6.65, "stable_charges": [1, 0, -1], "transition_levels": [{"charges": "+1/0", "above_valence_band_eV": 2.06, "below_conduction_band_eV": 4.59}, {"charges": "0/-1", "above_valence_band_eV": 2.91, "below_conduction_band_eV": 3.74}]}, "ground_state": {"method": "r²SCAN", "program": "our DFT code", "energy_above_hull_meV_per_atom": 0, "magnetic_order": "none"}, "notes_on_the_results": {"notes": ["VASP then ran HSE06 on three of the defect's structures and on the perfect cell, with the atoms held. Those are the states that were stable in r²SCAN or might become so, and the hybrid hasn't tested any other charge. The valence-band top is the perfect cell's highest level, moved by r²SCAN's step from its k-point to the true top, and the gap of 6.7 eV is HSE06's by our DFT code.", "As the Fermi level rises through the gap, the defect's charge goes from +1 to 0, then −1. (+1/0) lies 2.06 eV above the valence-band top and 4.59 eV below the conduction-band bottom. (0/−1) lies 2.91 eV above the valence-band top and 3.74 eV below the conduction-band bottom.", "Counting from the valence-band top, the study from r²SCAN's energies, in the same gap, has (+1/0) at 2.02 eV; (0/−1) at 2.97 eV.", "At a charge of −1, it has 3 K at 2.90 to 2.96 Å, 5 O at 2.90 to 3.45 Å, 1 B at 2.95 Å and 1 Br at 3.02 Å, and one Br atom has moved 1.5 Å away from it. At a charge of 0, with one unpaired electron and 90% of the atoms' spin on two Br, it has 1 Br at 2.64 Å, 1 O at 2.74 Å, 3 K at 2.97 to 3.21 Å and 1 B at 3.07 Å, and one Br atom has moved 1.2 Å away from it. At a charge of +1, it has 1 Br at 2.34 Å and 1 O at 2.53 Å, and one Br atom has moved 1.0 Å away from it.", "HSE06 often makes so wide a gap too narrow, by a few tenths of an eV or, in the widest, by over 2 eV, so levels may lie further from one edge or both than is given, and one just inside the true gap may be missed."], "on_the_method": {"known_error": "This sort of defect wasn't checked systematically, but donors' levels deeper than 0.1 eV were 0.3 eV from measured ones on average, and anion vacancies' 0.5 eV."}}, "run_times": {"this_property": ["Our DFT code, r²SCAN single point (20 atoms, 54 k-points): 11 s on 4 vCPUs (AMD EPYC).", "Our DFT code, HSE06 single point (20 atoms, 3×3×3 k-mesh): 18 s on 16 vCPUs (Intel Xeon).", "Our DFT code, r²SCAN single point with band energies (20 atoms, 100 k-points, bands at 4 k-points): 15 s on 4 vCPUs (Intel Xeon).", "Our DFT code, r²SCAN DFPT Γ-point phonons, permittivity and Born charges with their ground state (20 atoms, 54 k-points, further k-points of its own for the field's response): 35 s on 16 vCPUs (AMD EPYC).", "pydefect, finite-size charge corrections, 14 runs: 2 to 4 s each on 4 vCPUs, summing to 38 s.", "Its runs, timed or not, include those on the perfect crystal, and the semilocal search for the defect's structures."]}}